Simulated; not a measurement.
{"formula": "Ba2YBiO6", "space_group": "Fm-3m", "property": "Bader charges", "method": {"name": "r²SCAN, with Bader's analysis of the density", "program": "our DFT code", "known_error": "In our tests on over 100 crystals, our DFT code's and VASP's mean charges of an element differed by 0.01 e in the median, and by about 0.3 e at most, in perchlorates, where our DFT code's match a calculation with all the electrons."}, "notes": ["A Bader charge is not an oxidation state: in a salt it's usually smaller, and in an alloy it also counts how the atoms share the space.", "Our own script averages the atoms' charges, and gives any maximum of the density on a bond between two like atoms of a non-metal or metalloid to those atoms.", "The values leave out spin–orbit coupling.", "The remaining notes are on the crystal's structure and ground state.", "A real form can lie above another if it is made at high pressure or temperature. DFT can also misrank two forms, as r²SCAN puts rutile above anatase, and hcp Co above bcc.", "The gap in r²SCAN is typically 20 to 30% too narrow, by our tests."], "structure": {"cell": {"a": 8.604}, "sites": [["Ba", "8c", 0.25, 0.25, 0.25], ["Y", "4a", 0, 0, 0], ["Bi", "4b", 0.5, 0.5, 0.5], ["O", "24e", 0.2572, 0, 0]], "relaxed_in": "r²SCAN", "starting_structure": "a measured one from the Crystallography Open Database"}, "values": {"mean_charges_e": {"Ba": 1.6, "Y": 2.21, "Bi": 2.62, "O": -1.34}, "mean_basin_volumes_Å3": {"Ba": 23.9, "Y": 11.7, "Bi": 11.8, "O": 14.7}}, "ground_state": {"method": "r²SCAN", "program": "our DFT code", "energy_above_hull_meV_per_atom": 7, "magnetic_order": "none"}, "notes_on_the_results": {"notes": ["The remaining notes are on the crystal's structure and ground state.", "The crystal lies 7 meV per atom above another structure of this formula, one built by analogy with a form of Ba₂TbBiO₆, in space group C2/m."]}, "run_times": {"this_property": ["Our DFT code, r²SCAN single point with Bader charges (10 atoms, 6×6×6 k-mesh): 4 s on 4 vCPUs (AMD EPYC)."]}}